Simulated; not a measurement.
{"material": "amorphous C₃₈H₂₄B₂₀N₁₈ at 3.118 g/cm³", "nominal_atomic_percent": {"B": 20.0, "C": 38.0, "H": 24.0, "N": 18.0}, "how_its_cells_were_made": "Learned potentials (NEPs) cooled 6 melts of about 119 atoms (starting temperature 4000 K) at 35 to 560 K/ps, at the stated density. Of several coolings of each, the amorphous one of lowest energy was annealed by the learned potential PET-MAD. The amorphous ones were 6 from NEP89. VASP, in r²SCAN+rVV10 without spin, then relaxed each glass's atoms at 0 K. Springs hindered gas molecules from forming while it was hot. The density is an input. So fast a quench leaves far more dangling bonds than a real film has, and the composition may really crystallise or unmix.", "cells": 6, "density": {"method": "It's an input.", "g_per_cm3": 3.12}, "pressure": {"method": "The static pressure at that density, in r²SCAN+rVV10 by our DFT code.", "known_error": "It was within 1.5 GPa of VASP's in 19 films. It depends on the quench, and isn't a prediction of a deposited film's stress.", "caution": "Some of these results are doubtful; see the notes after them.", "gpa": 49.7, "notes_on_the_results": {"caution": ["At this density the quenched network is strongly compressed, so the values below aren't those of a film that is free of stress."]}}, "thermal_conductivity": {"method": "Calculated by the harmonic theory of Allen and Feldman, in r²SCAN+rVV10 without spin, by our plane-wave PAW DFT code. That relaxed each cell's atoms again at its volume, to 0.003 eV/Å, and found its force constants by perturbation theory, at 500 eV and the k-point (¼, ¼, ¼). They were interpolated to 4×4×4 wavevectors, with the long-ranged forces of the Born charges. Those forces are left out in cells 2 and 5, and the levels there are smeared by 0.05 eV. A mode's diffusivity sums its couplings to the others by the heat flux, and we gave that sum's delta function a Gaussian's standard deviation of 2.8 to 3 meV, which is four spacings of the lower half of the modes. The modes have Bose–Einstein statistics, and the structure is frozen at every temperature. Anharmonicity, the long free paths of sound waves, any electrons' heat and a film's interfaces are left out.", "known_error": "It failed its check, and can read far too low. For 17 films of silicon nitride, silicon and carbon at room temperature, it gave a median 0.7 of the measured value, and 0.4 to 1.0 for eight in ten. It told them apart no better than one constant does. Hydrogenated silicon came out at a third of the measured value, and a bulk diamond-like carbon at under a tenth. Three carbon films read 0.8 to 1.5 at room temperature, and 0.4 to 0.9 at 100 K.", "numerical_tests": "In tests on ten networks' cells, more k-points moved the value at 300 K by 1% or less, and the Born charges' forces by up to 3%. Twice the atoms raised silicon's by 11%. VASP's force constants, with our own sum, agreed within about 1% in one cell.", "cautions": ["Some of these results are doubtful; see the notes after them."], "at_300_k_w_per_m_k": 2.0, "its_standard_error_over_the_cells": 0.03, "by_cell_at_300_k_w_per_m_k": {"1": 1.99, "2": 2.01, "3": 2.03, "4": 2.06, "5": 2.05, "6": 1.88}, "thermal_diffusivity_at_300_k_mm2_per_s": 0.89, "by_temperature_w_per_m_k": {"100 K": 0.449, "150 K": 0.87, "200 K": 1.29, "250 K": 1.67, "300 K": 2.0, "400 K": 2.51, "500 K": 2.85, "600 K": 3.08}, "notes_on_the_results": {"cautions": ["In every cell, halving or doubling the Gaussian changes the value at 300 K by 12 to 18%.", "In every cell, halving or doubling the Gaussian changes the value at 100 K by 39 to 51%.", "Cell 5: Its response to a field was very uneven, or off by over 10% by the program's estimate, so it was run again without the field."]}}, "minimum_thermal_conductivity": {"method": "Cahill and Pohl's formula, for comparison, with the speeds of sound from Voigt's averages of VASP's r²SCAN+rVV10 elastic constants. For those a learned potential proposed how the ions follow a strain.", "known_error": "For 17 films, the value at 300 K was a median 0.75 of the measured one, and 0.55 to 1.5 for eight in ten. It told them apart no better than one constant does.", "longitudinal_and_transverse_speeds_km_per_s": [15.3, 8.86], "at_300_k_w_per_m_k": 2.0, "at_high_temperature_w_per_m_k": 6.2}, "thermodynamics": {"method": "Our harmonic sums over the same r²SCAN+rVV10 modes of our DFT code, at constant volume.", "known_error": "They weren't checked against measurements. They leave out anharmonicity, expansion, the glass transition and the configurational entropy.", "heat_capacity_j_per_g_k": {"100 K": 0.0732, "150 K": 0.196, "200 K": 0.356, "250 K": 0.536, "300 K": 0.722, "400 K": 1.07, "500 K": 1.36, "600 K": 1.59}, "vibrational_entropy_at_300_k_j_per_k_and_mole_of_atoms": 3.48, "zero_point_energy_mev_per_atom": 211.0}, "vibrations": {"method": "Our sums over the same harmonic r²SCAN+rVV10 modes and Allen–Feldman diffusivities of our DFT code, with the cells pooled. A participation ratio is 1 where all atoms share a mode's energy equally.", "known_error": "They weren't checked against measurements. In four cells of various glasses, VASP's wavenumbers agreed within about 5 cm⁻¹ (root mean square). So small a cell describes the lowest band poorly, and overstates a localised mode's participation ratio.", "columns": ["per cent of the modes", "their mean diffusivity in mm²/s", "per cent of the conductivity at 300 K", "their mean participation ratio at Γ", "per cent of the infrared intensity at Γ, by the Born charges of cells 1, 3, 4 and 6"], "by_wavenumber_per_cm": {"0 to 200": [0.9, 3.712, 13.6, 0.13, 0.4], "200 to 400": [6.5, 1.407, 31.3, 0.39, 3.0], "400 to 600": [12.4, 0.887, 28.4, 0.42, 5.1], "600 to 800": [13.9, 0.688, 16.8, 0.44, 7.0], "800 to 1000": [13.0, 0.45, 6.3, 0.4, 9.0], "1000 to 1200": [16.6, 0.261, 2.6, 0.36, 17.7], "1200 to 1400": [17.6, 0.15, 0.9, 0.29, 21.5], "1400 to 1600": [9.1, 0.06, 0.1, 0.12, 10.3], "1600 to 1800": [1.8, 0.01, 0.0, 0.03, 3.9], "1800 to 2000": [0.1, 0.002, 0.0, 0.01, 0.4], "2000 to 2200": [0.2, 0.002, 0.0, 0.01, 1.3], "2200 to 2400": [0.2, 0.012, 0.0, 0.01, 3.1], "2400 to 2600": [0.2, 0.0, 0.0, 0.01, 0.4], "2600 to 2800": [0.4, 0.001, 0.0, 0.01, 1.6], "2800 to 3000": [0.7, 0.007, 0.0, 0.01, 3.7], "3000 to 3200": [1.8, 0.002, 0.0, 0.01, 4.7], "3200 to 3400": [2.2, 0.002, 0.0, 0.01, 2.8], "3400 to 3600": [1.8, 0.001, 0.0, 0.01, 3.5], "3600 to 3800": [0.3, 0.0, 0.0, 0.01, 0.6]}}, "dielectric_response": {"method": "Perturbation theory in r²SCAN+rVV10 by our DFT code, on a shifted 2×2×2 mesh, with the ions' part from the harmonic modes at Γ. One soft mode can dominate that part in a cell, so these are medians over cells 1, 3, 4 and 6.", "known_error": "These weren't checked against measurements, and defect levels in a quenched cell's gap can inflate them. In 16 cells the electronic constant was a median 7% above that of a method in VASP, and the static one 11%. In cell 1, the program warned that the k-points may be too few for this response.", "electronic_dielectric_constant": 7.59, "static_dielectric_constant": 10.0, "mean_born_charges_e": {"B": 1.57, "C": -0.13, "H": 0.2, "N": -1.85}}, "run_times": ["r²SCAN+rVV10 relaxation, perturbation theory with a field and Allen–Feldman sums in our DFT code, 5 runs (116 to 120 atoms): 371 to 469 s each on 16 vCPUs (AMD EPYC).", "r²SCAN+rVV10 relaxation, perturbation theory and Allen–Feldman sums in our DFT code, 2 runs (119 to 120 atoms): 208 to 313 s each on 16 vCPUs (AMD EPYC)."]}